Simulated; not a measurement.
{"material": "amorphous Ge₀.₉Zr₀.₁O₂ on monolayer WSe₂", "family": "amorphous insulators on monolayer channels", "design": {"channel": "WSe2", "host": "Ge", "guest": "Zr", "share": 0.1, "nitrogen": 0}, "what": "one periodic stack of amorphous Ge₀.₉Zr₀.₁O₂ and monolayer WSe₂, with two interfaces", "formula": "W12Zr4Ge40H8O92Se24", "method": "A stack is periodic, with one perfect trigonal prismatic sheet of 12 formula units between the two faces of a film of the insulator. The film was melted and quenched alone by the learned potential PET-MAD, with every mass set to 25 u, and four hydrogens on each face, which extra anions balance (two H₂O in an oxide). Restraints kept it within 21 Å, the anions apart, and each hydrogen on an anion near its face. That potential, with D3's dispersion, laid the sheet on the film and set the stack's height. Then r²SCAN+rVV10 relaxed its atoms for up to about eight steps at Γ, and r²SCAN at one other k-point lined up the sheet and the film's middle by the potentials at their atoms. The insulator's edges are medians over 6 cells of the glass alone, which PET-MAD quenched and r²SCAN relaxed. They are from PBE0 with 1/ε∞ of exact exchange, in one snapshot of PET-MAD's zero-point and 300 K vibrations. The sheet is cut from the 2H crystal, as r²SCAN+rVV10 relaxes that. Its edges are the free sheet's in HSE06, each moved as spin–orbit coupling moves r²SCAN's. The code is our DFT code, but for the crystal, the spin–orbit shifts and the glass's ε∞, which are VASP's.", "check_against_measurements": {"summary": "This method failed its check, against 20 barriers for holes by photoemission on MoS₂ and WS₂ of one or more layers. A change of insulator was 1.31 eV off (root mean square), where 0.5 was allowed and predicting no change gives 1.28. The values were 1.0 eV off, and the worst, one each of TiO₂ and ZnO, 2.5 eV. Three changes of channel on silica were 0.95 eV off, against 0.57. Six conduction edges by internal photoemission were from 0.4 eV too low to 1.4 eV too high. These figures are from before hydrogen was tethered to the anions in the melt. The channel's gap, which the barrier for electrons subtracts, is unchecked, as are the density, the permittivity and the bonds.", "properties": {}}, "caveats": ["The barriers rest on the dipoles of the film's faces, which the potential and the assumed amount of hydrogen set, and the standard errors leave that out. The potential feels no long-range field, and nothing keeps a film unpolarised. So a stack's barriers are for the film's middle, between faces whose own can differ by 2 eV. An insulator that is grown on a sheet may meet it quite differently, and its screening of the sheet's gap isn't included.", "A stack has a gap if r²SCAN gives it over 0.3 eV at its one k-point. The others are averaged in, and the mean is unsound if they are the majority.", "By our own rule, a cell is partly crystallised if its cations' strongest Bragg peak is over half a perfect crystal's. Glassy ones have 0.15 to 0.4 of it, and some lie between.", "The hybrid's gaps of these glasses can miss those of real films by about 2 eV either way. Silica's is 9.9 eV against a measured 8.9 (Afanas'ev and Stesmans, 2000).", "The quick quench leaves defects in some films, such as molecules of water, or silicon with under four anions."], "this_stack": {"electron_barrier_ev": 0.182, "hole_barrier_ev": 4.582, "r2scan_gap_at_one_k_point_ev": 1.543}, "mean_of_all_stacks": {"electron_barrier_ev": 0.016, "hole_barrier_ev": 4.746, "percent_with_a_gap": 100.0}, "partly_crystallised": false, "strongest_bragg_peak_of_the_cations": 0.187, "closest_pair_across_without_hydrogen": {"atoms": "Se–O", "angstrom": 3.13}, "hydrogens_on_no_anion": 0, "quench_ps": 14.7, "structure_from_learned_potential": {"lattice_angstrom": [[11.424, 0.0, 0.0], [-5.712, 9.894, 0.0], [0.0, 0.0, 28.034]], "sites_fractional": [["W", 0.1616, 0.686, 0.0499], ["Se", 0.8272, 0.3535, 0.9902], ["Se", 0.8285, 0.3521, 0.1088], ["W", 0.3282, 0.0192, 0.0499], ["Se", 0.9945, 0.6859, 0.9909], ["Se", 0.9949, 0.6856, 0.1097], ["W", 0.1613, 0.1862, 0.0491], ["Se", 0.8276, 0.8512, 0.9907], ["Se", 0.8272, 0.8534, 0.1096], ["W", 0.3277, 0.5193, 0.0495], ["Se", 0.994, 0.1855, 0.9896], ["Se", 0.9951, 0.1877, 0.1071], ["W", 0.4942, 0.8526, 0.0499], ["Se", 0.162, 0.5205, 0.9898], ["Se", 0.1607, 0.5184, 0.1088], ["W", 0.4945, 0.3522, 0.0494], ["Se", 0.1587, 0.0159, 0.9915], ["Se", 0.1613, 0.0208, 0.109], ["W", 0.6613, 0.686, 0.0503], ["Se", 0.3282, 0.3526, 0.9899], ["Se", 0.3275, 0.3523, 0.1086], ["W", 0.8274, 0.0187, 0.0494], ["Se", 0.4953, 0.6863, 0.9906], ["Se", 0.4939, 0.6857, 0.1092], ["W", 0.6612, 0.1862, 0.0494], ["Se", 0.3279, 0.8526, 0.9904], ["Se", 0.328, 0.8532, 0.1094], ["W", 0.8281, 0.5191, 0.0501], ["Se", 0.494, 0.1852, 0.9901], ["Se", 0.4953, 0.1867, 0.1083], ["W", 0.993, 0.8513, 0.0507], ["Se", 0.662, 0.5195, 0.9909], ["Se", 0.6605, 0.5185, 0.1093], ["W", 0.9946, 0.3538, 0.0486], ["Se", 0.6608, 0.0187, 0.9901], ["Se", 0.6617, 0.0199, 0.1089], ["Zr", 0.0993, 0.29, 0.6587], ["O", 0.2722, 0.2887, 0.6207], ["O", 0.8405, 0.9035, 0.8696], ["O", 0.4406, 0.1295, 0.2129], ["O", 0.6954, 0.9095, 0.7004], ["O", 0.7997, 0.938, 0.4125], ["O", 0.9996, 0.5691, 0.8444], ["Zr", 0.8821, 0.3902, 0.7211], ["O", 0.8231, 0.8196, 0.5861], ["O", 0.3826, 0.9711, 0.7209], ["Zr", 0.4353, 0.4451, 0.6488], ["O", 0.2903, 0.606, 0.7521], ["O", 0.6464, 0.227, 0.3125], ["Ge", 0.0722, 0.9897, 0.6688], ["O", 0.7489, 0.4587, 0.364], ["O", 0.6658, 0.2004, 0.5933], ["O", 0.4035, 0.0734, 0.813], ["O", 0.0204, 0.9611, 0.3222], ["O", 0.9226, 0.7724, 0.3965], ["O", 0.9909, 0.682, 0.538], ["O", 0.2188, 0.2114, 0.5206], ["Ge", 0.0372, 0.5747, 0.3182], ["O", 0.0693, 0.9421, 0.5435], ["O", 0.6643, 0.6359, 0.6971], ["Ge", 0.0254, 0.6814, 0.7971], ["Ge", 0.8518, 0.3115, 0.5903], ["Ge", 0.6453, 0.2819, 0.6507], ["O", 0.6661, 0.6678, 0.2319], ["O", 0.7823, 0.2101, 0.2328], ["Ge", 0.5451, 0.4907, 0.8358], ["Ge", 0.8975, 0.8759, 0.4364], ["O", 0.3349, 0.4756, 0.4206], ["Ge", 0.7545, 0.0703, 0.6753], ["Ge", 0.7655, 0.8074, 0.7144], ["O", 0.1617, 0.4447, 0.8356], ["O", 0.188, 0.6034, 0.2906], ["Ge", 0.7581, 0.3243, 0.2676], ["Ge", 0.9012, 0.8932, 0.8135], ["O", 0.4963, 0.3349, 0.8641], ["O", 0.4879, 0.089, 0.39], ["O", 0.1738, 0.3244, 0.7488], ["Ge", 0.8595, 0.5269, 0.5174], ["O", 0.3321, 0.856, 0.2378], ["O", 0.195, 0.9552, 0.6468], ["O", 0.5318, 0.5618, 0.5945], ["Ge", 0.0735, 0.1319, 0.3191], ["Ge", 0.6077, 0.5011, 0.2526], ["O", 0.9522, 0.5797, 0.7464], ["O", 0.7791, 0.2575, 0.406], ["O", 0.9727, 0.7898, 0.8195], ["O", 0.0134, 0.5166, 0.3777], ["Ge", 0.3095, 0.3656, 0.3733], ["O", 0.2013, 0.912, 0.3866], ["O", 0.8278, 0.398, 0.6396], ["O", 0.8464, 0.5111, 0.4561], ["Ge", 0.8697, 0.992, 0.5866], ["Ge", 0.0673, 0.0712, 0.5094], ["Ge", 0.9147, 0.7854, 0.5412], ["O", 0.6893, 0.7947, 0.3264], ["O", 0.9127, 0.1989, 0.6954], ["O", 0.1706, 0.0053, 0.7557], ["Ge", 0.6241, 0.4882, 0.7321], ["O", 0.6606, 0.0091, 0.3501], ["O", 0.4551, 0.4008, 0.7174], ["O", 0.6648, 0.51, 0.7923], ["O", 0.0344, 0.7259, 0.3126], ["O", 0.9023, 0.3333, 0.7849], ["O", 0.4577, 0.7092, 0.2649], ["O", 0.9173, 0.3146, 0.8864], ["O", 0.1994, 0.4164, 0.2258], ["O", 0.4429, 0.3286, 0.3758], ["O", 0.627, 0.5869, 0.4129], ["O", 0.1502, 0.2201, 0.3719], ["O", 0.5124, 0.3042, 0.6308], ["Ge", 0.6051, 0.4717, 0.3685], ["O", 0.9308, 0.1465, 0.3048], ["O", 0.7143, 0.9369, 0.2399], ["O", 0.923, 0.4446, 0.2822], ["O", 0.6928, 0.4147, 0.2363], ["O", 0.6923, 0.3909, 0.7087], ["Ge", 0.6345, 0.7787, 0.2676], ["Ge", 0.6595, 0.8697, 0.376], ["O", 0.2718, 0.2359, 0.8103], ["Ge", 0.4966, 0.61, 0.4365], ["O", 0.5224, 0.6218, 0.4977], ["O", 0.2014, 0.788, 0.7891], ["O", 0.758, 0.0342, 0.6142], ["O", 0.63, 0.614, 0.8798], ["Ge", 0.3526, 0.9746, 0.3553], ["O", 0.9674, 0.1209, 0.2074], ["Ge", 0.0497, 0.8472, 0.3543], ["O", 0.516, 0.7566, 0.4089], ["Ge", 0.2295, 0.5906, 0.6942], ["O", 0.6022, 0.5322, 0.3123], ["O", 0.8725, 0.3889, 0.5354], ["O", 0.1502, 0.946, 0.2208], ["O", 0.6742, 0.1675, 0.6897], ["O", 0.064, 0.4524, 0.6886], ["O", 0.9212, 0.0725, 0.5314], ["O", 0.83, 0.7832, 0.4879], ["O", 0.2686, 0.0836, 0.8932], ["O", 0.4392, 0.393, 0.2332], ["O", 0.3246, 0.0457, 0.3043], ["O", 0.4568, 0.9642, 0.6293], ["Ge", 0.315, 0.9053, 0.6648], ["O", 0.0145, 0.0679, 0.6258], ["Ge", 0.31, 0.9962, 0.2444], ["Ge", 0.2946, 0.3728, 0.2632], ["O", 0.4274, 0.5245, 0.8099], ["O", 0.2325, 0.7273, 0.667], ["Ge", 0.8517, 0.4343, 0.404], ["O", 0.3222, 0.4506, 0.319], ["O", 0.1328, 0.144, 0.6997], ["O", 0.2879, 0.4972, 0.6611], ["O", 0.9283, 0.8538, 0.6932], ["O", 0.048, 0.0253, 0.4493], ["O", 0.5735, 0.9537, 0.5329], ["O", 0.7609, 0.802, 0.7761], ["Ge", 0.3416, 0.7567, 0.2834], ["Zr", 0.3579, 0.22, 0.5653], ["O", 0.4015, 0.0795, 0.5553], ["O", 0.9897, 0.0614, 0.7933], ["Ge", 0.5724, 0.5364, 0.5373], ["Ge", 0.2875, 0.9572, 0.7715], ["Ge", 0.845, 0.1024, 0.2492], ["O", 0.7435, 0.5735, 0.5419], ["O", 0.9909, 0.2944, 0.6024], ["Ge", 0.3616, 0.1797, 0.8444], ["Ge", 0.5176, 0.0266, 0.5696], ["O", 0.4948, 0.3644, 0.5262], ["Ge", 0.9947, 0.4146, 0.8361], ["Ge", 0.6508, 0.1502, 0.3665], ["O", 0.1941, 0.1972, 0.2724], ["Ge", 0.1488, 0.1531, 0.7649], ["O", 0.3777, 0.8402, 0.3381], ["Ge", 0.2652, 0.4647, 0.7868], ["H", 0.4418, 0.2138, 0.2187], ["H", 0.1771, 0.4764, 0.2436], ["H", 0.0423, 0.2131, 0.209], ["H", 0.1239, 0.0124, 0.2278], ["H", 0.7699, 0.8128, 0.878], ["H", 0.6454, 0.5732, 0.9077], ["H", 0.2236, 0.1257, 0.9086], ["H", 0.8963, 0.2232, 0.8801]]}, "structure_after_r2scan": {"lattice_angstrom": [[11.424, 0.0, 0.0], [-5.712, 9.894, 0.0], [0.0, 0.0, 28.034]], "sites_fractional": [["W", 0.1705, 0.7707, 0.0549], ["Se", 0.8371, 0.4372, 0.9949], ["Se", 0.8379, 0.4371, 0.1145], ["W", 0.3381, 0.1036, 0.055], ["Se", 0.0043, 0.7708, 0.9952], ["Se", 0.0039, 0.7701, 0.1148], ["W", 0.1712, 0.2724, 0.0548], ["Se", 0.8373, 0.937, 0.9953], ["Se", 0.8359, 0.9358, 0.1145], ["W", 0.3376, 0.604, 0.0546], ["Se", 0.0039, 0.2705, 0.9952], ["Se", 0.0041, 0.2725, 0.1138], ["W", 0.5042, 0.937, 0.055], ["Se", 0.171, 0.6046, 0.995], ["Se", 0.1707, 0.6038, 0.1143], ["W", 0.5033, 0.4364, 0.0545], ["Se", 0.1701, 0.104, 0.9963], ["Se", 0.1708, 0.105, 0.1141], ["W", 0.6704, 0.7705, 0.0547], ["Se", 0.3374, 0.4377, 0.9948], ["Se", 0.3381, 0.4379, 0.1143], ["W", 0.8375, 0.1035, 0.055], ["Se", 0.5041, 0.7708, 0.9951], ["Se", 0.504, 0.7702, 0.1146], ["W", 0.6712, 0.2707, 0.0548], ["Se", 0.3378, 0.937, 0.9954], ["Se", 0.3374, 0.9366, 0.1144], ["W", 0.8384, 0.6037, 0.0548], ["Se", 0.5041, 0.2696, 0.9951], ["Se", 0.5045, 0.2713, 0.1142], ["W", 0.0028, 0.936, 0.0552], ["Se", 0.6713, 0.6035, 0.9955], ["Se", 0.6705, 0.6029, 0.114], ["W", 0.004, 0.4379, 0.0543], ["Se", 0.671, 0.1037, 0.9953], ["Se", 0.6709, 0.1037, 0.1146], ["Zr", 0.0858, 0.261, 0.6554], ["O", 0.2605, 0.2587, 0.6153], ["O", 0.8312, 0.8821, 0.8672], ["O", 0.488, 0.121, 0.2164], ["O", 0.6853, 0.88, 0.701], ["O", 0.7717, 0.881, 0.4231], ["O", 0.9892, 0.5509, 0.8402], ["Zr", 0.8727, 0.3687, 0.7189], ["O", 0.8363, 0.7962, 0.585], ["O", 0.3731, 0.9471, 0.7155], ["Zr", 0.4239, 0.4078, 0.6459], ["O", 0.2795, 0.5788, 0.7495], ["O", 0.664, 0.2113, 0.3134], ["Ge", 0.0717, 0.9655, 0.674], ["O", 0.7505, 0.4416, 0.3662], ["O", 0.6567, 0.1702, 0.5902], ["O", 0.3803, 0.0434, 0.8073], ["O", 0.0219, 0.9494, 0.3214], ["O", 0.9268, 0.7507, 0.3919], ["O", 0.9889, 0.6547, 0.5458], ["O", 0.2053, 0.1977, 0.5132], ["Ge", 0.0456, 0.5673, 0.316], ["O", 0.0884, 0.9387, 0.5393], ["O", 0.6563, 0.604, 0.6955], ["Ge", 0.0125, 0.6591, 0.7927], ["Ge", 0.8399, 0.2834, 0.5872], ["Ge", 0.6327, 0.2469, 0.6484], ["O", 0.6791, 0.6606, 0.235], ["O", 0.7957, 0.205, 0.2312], ["Ge", 0.5287, 0.4552, 0.8346], ["Ge", 0.892, 0.8371, 0.4357], ["O", 0.3355, 0.4515, 0.423], ["Ge", 0.7446, 0.0382, 0.6736], ["Ge", 0.754, 0.7755, 0.7136], ["O", 0.1505, 0.4266, 0.8354], ["O", 0.1982, 0.5949, 0.2907], ["Ge", 0.7652, 0.3129, 0.2668], ["Ge", 0.8852, 0.8646, 0.8112], ["O", 0.4737, 0.298, 0.8621], ["O", 0.4979, 0.0808, 0.3897], ["O", 0.1563, 0.2983, 0.7502], ["Ge", 0.8599, 0.5084, 0.5176], ["O", 0.3399, 0.8448, 0.2369], ["O", 0.1801, 0.9215, 0.6444], ["O", 0.5325, 0.5371, 0.5954], ["Ge", 0.0788, 0.1212, 0.3179], ["Ge", 0.6132, 0.491, 0.2535], ["O", 0.9333, 0.5559, 0.7425], ["O", 0.7902, 0.2504, 0.4085], ["O", 0.9745, 0.7779, 0.8154], ["O", 0.0206, 0.5082, 0.3752], ["Ge", 0.312, 0.3482, 0.3737], ["O", 0.2106, 0.9072, 0.3844], ["O", 0.8151, 0.366, 0.6375], ["O", 0.8791, 0.5132, 0.4563], ["Ge", 0.8686, 0.9649, 0.5872], ["Ge", 0.0578, 0.0527, 0.5037], ["Ge", 0.9413, 0.7781, 0.5426], ["O", 0.6923, 0.7818, 0.3288], ["O", 0.9022, 0.1689, 0.6929], ["O", 0.1537, 0.9772, 0.7446], ["Ge", 0.6106, 0.4548, 0.7305], ["O", 0.6783, 0.9991, 0.3581], ["O", 0.4415, 0.3693, 0.7149], ["O", 0.6469, 0.4705, 0.7907], ["O", 0.0506, 0.722, 0.3098], ["O", 0.8988, 0.315, 0.7819], ["O", 0.4659, 0.6974, 0.2661], ["O", 0.8978, 0.3039, 0.8854], ["O", 0.2009, 0.4048, 0.2276], ["O", 0.4453, 0.3108, 0.3759], ["O", 0.6282, 0.5698, 0.414], ["O", 0.1523, 0.2038, 0.372], ["O", 0.498, 0.2666, 0.6291], ["Ge", 0.607, 0.4548, 0.3693], ["O", 0.9384, 0.1391, 0.3037], ["O", 0.7194, 0.9291, 0.2426], ["O", 0.9287, 0.4409, 0.2799], ["O", 0.6926, 0.399, 0.2377], ["O", 0.6777, 0.3561, 0.7068], ["Ge", 0.643, 0.7696, 0.2692], ["Ge", 0.6528, 0.8453, 0.3792], ["O", 0.2414, 0.1914, 0.8118], ["Ge", 0.4954, 0.5897, 0.4378], ["O", 0.5281, 0.6036, 0.4988], ["O", 0.1858, 0.7593, 0.7792], ["O", 0.7462, 0.9932, 0.6133], ["O", 0.6187, 0.5842, 0.8758], ["Ge", 0.3636, 0.9696, 0.3535], ["O", 0.9756, 0.108, 0.2065], ["Ge", 0.0591, 0.8391, 0.3519], ["O", 0.5016, 0.7277, 0.4077], ["Ge", 0.2206, 0.5604, 0.6914], ["O", 0.6067, 0.518, 0.3137], ["O", 0.8709, 0.3672, 0.5334], ["O", 0.1863, 0.9638, 0.2145], ["O", 0.659, 0.1304, 0.6859], ["O", 0.053, 0.426, 0.6853], ["O", 0.9098, 0.037, 0.5302], ["O", 0.8518, 0.7463, 0.4885], ["O", 0.2575, 0.036, 0.8926], ["O", 0.4454, 0.3902, 0.2331], ["O", 0.3362, 0.0395, 0.3023], ["O", 0.4429, 0.9338, 0.6231], ["Ge", 0.305, 0.8758, 0.6602], ["O", 0.0098, 0.0405, 0.6268], ["Ge", 0.3365, 0.9964, 0.2418], ["Ge", 0.3007, 0.3654, 0.2639], ["O", 0.4134, 0.491, 0.8073], ["O", 0.2276, 0.6981, 0.6631], ["Ge", 0.8634, 0.4269, 0.4041], ["O", 0.3274, 0.4389, 0.3208], ["O", 0.1326, 0.1314, 0.6972], ["O", 0.2761, 0.4626, 0.6591], ["O", 0.9172, 0.828, 0.6918], ["O", 0.0356, 0.9968, 0.4451], ["O", 0.5692, 0.9314, 0.5278], ["O", 0.7449, 0.762, 0.7752], ["Ge", 0.3513, 0.7486, 0.2828], ["Zr", 0.3299, 0.1805, 0.56], ["O", 0.3926, 0.0532, 0.5493], ["O", 0.9665, 0.026, 0.7849], ["Ge", 0.566, 0.5068, 0.5378], ["Ge", 0.2716, 0.9302, 0.7645], ["Ge", 0.8541, 0.0944, 0.2475], ["O", 0.7267, 0.5225, 0.5408], ["O", 0.9741, 0.2582, 0.599], ["Ge", 0.3385, 0.1407, 0.8446], ["Ge", 0.5073, 0.9996, 0.5641], ["O", 0.4693, 0.335, 0.5267], ["Ge", 0.9829, 0.3952, 0.8349], ["Ge", 0.6634, 0.14, 0.3689], ["O", 0.2039, 0.1888, 0.2731], ["Ge", 0.1315, 0.1289, 0.7627], ["O", 0.3929, 0.837, 0.337], ["Ge", 0.2514, 0.4404, 0.7866], ["H", 0.4858, 0.2019, 0.208], ["H", 0.1822, 0.469, 0.2441], ["H", 0.0462, 0.2025, 0.2048], ["H", 0.1617, 0.0311, 0.2225], ["H", 0.758, 0.7945, 0.8774], ["H", 0.6258, 0.5514, 0.907], ["H", 0.2291, 0.0763, 0.9173], ["H", 0.886, 0.2142, 0.8856]]}, "definitions": "The barrier for holes is the channel's valence edge less the insulator's, and that for electrons is the insulator's conduction edge less the channel's. By our own rule, the glass's valence edge passes over one filled level for every 20 anions, which in oxides usually puts it 0.2 to 0.7 eV under the highest, and with nitrogen can put it further. Its conduction edge passes over up to as many empty levels that are spread over fewer than ten atoms.", "run_times": ["r²SCAN and HSE06 on the channel in our DFT code, 2 runs (3 to 12 atoms): 24 to 45 s each on 16 vCPUs (AMD EPYC, Intel Xeon).", "melt, quench and vibrations of the glass with PET-MAD, 6 runs (114 atoms): 2,086 to 2,244 s each on 4 vCPUs (AMD EPYC).", "r²SCAN relaxation of the glass in our DFT code, 6 runs (114 atoms): 181 to 609 s each on 16 vCPUs (AMD EPYC, Intel Xeon).", "levels of the glass in our DFT code, once with HSE06 and twice with dielectric-dependent PBE0, 6 runs (114 atoms): 412 to 1,887 s each on 16 vCPUs (AMD EPYC, Intel Xeon).", "melt and quench of the film with PET-MAD, 16 runs (144 atoms): 1,118 to 3,330 s each on 4 vCPUs (AMD EPYC, Intel Xeon).", "relaxation of the sheet on the film with PET-MAD and D3, 16 runs (180 atoms): 287 to 1,591 s each on 4 vCPUs (AMD EPYC, Intel Xeon).", "r²SCAN+rVV10 relaxation of the stack in our DFT code, 16 runs (180 atoms): 99 to 253 s each on 16 vCPUs (AMD EPYC, Intel Xeon)."]}